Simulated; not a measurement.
{"material": "Cmc2₁ Si₂N₂O(100) on P-6m2 WN(0001)", "what": "A dielectric film's permittivity, and the inverse capacitance of its ideal interface, calculated in r²SCAN+rVV10", "check_against_measurements": "The interface capacitance from this method failed its check against measurements, so it is only an ideal, abrupt interface's and shouldn't be taken for a real device's. On six measured capacitors it did worse than guessing, being about 60 m²/F too low for two of amorphous Al₂O₃, for which sapphire stood in, and from 7 too low to 9 too high for the others. The permittivities were far better than guessing, but also missed the bars that were set beforehand: the static one through a few crystals with soft modes, and the electronic one narrowly.", "cell": {"method": "Both lattices are from r²SCAN+rVV10 in VASP, and the electrode is strained to fit the film. This is the pair's smallest fit, whose faces needn't be those that would grow. The learned potential PET-MAD, with D3's dispersion, relaxed 32 placings and chose the endings and how the two lie. r²SCAN+rVV10 in our DFT code then relaxed the stack to 0.01 eV/Å, within any symmetry that it nearly had, and with the electrode's last 3 Å held where that potential left it. The DFT runs have no spin. It wasn't searched for unstable modes, and nothing tests whether the two would react.", "film": {"bulk_lattice_lengths_A": [8.874, 5.489, 4.849], "atoms": 50, "thickness_between_outer_atoms_A": 22.1, "plane_at_the_interface_before_relaxing": "1 O"}, "electrode": {"bulk_lattice_lengths_A": [2.845, 2.845, 2.888], "atoms": 32, "thickness_between_outer_atoms_A": 10.0, "plane_at_the_interface_before_relaxing": "4 W", "strain_in_the_plane": "−1.6% and −3.5%"}, "shortest_distance_across": "2.12 Å, from the electrode's W to the film's O"}, "with_frozen_ions": {"method": "r²SCAN+rVV10, with electrons and then holes drawn in by a charged sheet over the film. The ions are frozen.", "program": "our DFT code", "no_value": "The gate changed the filling of the film's own levels by more than our limit, which is 2% of the added carriers, with both electrons and holes. That says nothing of a real stack's leakage, since this functional's gaps are too narrow and the levels may belong to the film's cut faces."}, "bulk_crystal": {"method": "The dielectric response of the film's bulk crystal in r²SCAN+rVV10, along the film's normal, at 0 K and in a fixed cell", "program": "our DFT code", "known_error": "Against measurements, the electronic value was 5% too high on average (41 crystals). The static one was a median of 5% off (43), but up to 60% too high where a mode is soft, and over three times too high in rutile.", "pressure_at_this_lattice_GPa": -0.4, "static_permittivity": 5.38, "electronic_permittivity": 3.03}, "structure": {"about": "As relaxed above. The first 50 atoms are the film's.", "cell_in_the_plane_A": [[4.849, 0.0], [0.0, 5.489]], "symbols": "O Si Si N N N N Si Si O O Si Si N N N N Si Si O O Si Si N N N N Si Si O O Si Si N N N N Si Si O O Si Si N N N N Si Si O N W N W N W N W N W N W N W N W N W N W N W N W N W N W N W N W", "positions_A": "0.45 1.46 39.46; 0.17 1.78 38.00; 2.51 3.41 37.48; 3.33 1.99 37.43; 0.87 3.37 37.43; 0.86 0.65 36.80; 3.32 4.76 36.94; 2.53 0.76 36.52; 0.14 4.63 36.52; 0.33 4.19 34.96; 2.85 1.04 34.95; 4.96 4.55 33.39; 2.54 0.71 33.39; 3.28 4.69 33.02; 0.86 0.57 33.04; 0.86 3.31 32.45; 3.28 1.95 32.44; 2.53 3.46 32.08; 4.96 1.80 32.09; 0.38 1.45 30.52; 2.79 3.81 30.52; 4.96 1.79 28.96; 2.53 3.45 28.95; 3.28 1.94 28.60; 0.86 3.31 28.60; 0.86 0.56 28.01; 3.28 4.68 28.01; 2.54 0.71 27.65; 4.96 4.54 27.65; 0.36 4.18 26.09; 2.81 1.06 26.09; 4.96 4.55 24.52; 2.54 0.73 24.52; 3.29 4.70 24.14; 0.86 0.58 24.19; 0.86 3.33 23.58; 3.28 1.96 23.58; 2.53 3.47 23.20; 4.96 1.81 23.24; 0.41 1.43 21.69; 2.77 3.80 21.63; 0.13 1.70 20.11; 2.53 3.39 20.07; 3.29 1.85 19.80; 0.87 3.19 19.67; 0.84 0.41 19.24; 3.31 4.59 19.09; 2.50 0.60 18.95; 0.16 4.39 18.56; 2.49 1.10 17.34; 4.04 1.11 6.00; 0.79 1.11 7.16; 4.02 1.11 8.69; 0.79 1.11 10.10; 4.04 1.11 11.56; 0.83 1.10 13.04; 4.04 1.11 14.45; 0.81 1.14 15.93; 4.04 3.85 6.00; 0.79 3.85 7.16; 4.02 3.85 8.69; 0.80 3.86 10.10; 4.03 3.85 11.56; 0.81 3.85 13.04; 4.06 3.85 14.46; 0.71 3.89 16.05; 1.62 2.48 6.00; 3.22 2.48 7.16; 1.60 2.48 8.69; 3.21 2.48 10.10; 1.61 2.47 11.55; 3.21 2.48 13.02; 1.61 2.49 14.45; 3.24 2.47 15.90; 1.62 5.23 6.00; 3.22 5.23 7.16; 1.60 5.23 8.69; 3.21 5.23 10.10; 1.61 5.23 11.56; 3.21 5.21 13.02; 1.61 5.20 14.45; 3.21 5.22 15.89"}, "run_times": ["structure search with the learned potential PET-MAD and D3 (82 atoms): 170 s on 16 vCPUs (AMD EPYC).", "r²SCAN+rVV10 relaxation of the stack in our DFT code (82 atoms): 305 s on 16 vCPUs (AMD EPYC).", "r²SCAN+rVV10 gating of the stack with frozen ions in our DFT code, 2 runs (82 atoms): 371 to 384 s each on 16 vCPUs (AMD EPYC).", "r²SCAN+rVV10 dielectric response of the bulk crystal in our DFT code (10 atoms): 39 s on 16 vCPUs (AMD EPYC)."]}